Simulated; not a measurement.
{"formula": "In2VCl2F2", "space_group": "C2/m", "property": "magnetocrystalline anisotropy and orbital moments", "method": {"name": "r²SCAN with spin–orbit coupling, in the projected form, by second variation", "program": "dft", "known_error": "On insulators with first-row d³ or high-spin d⁵ ions in our tests, it missed the measured anisotropy by up to 0.35 meV per magnetic atom. On eight of those in the DFT code, second variation missed by up to 0.13 meV, which was half of that crystal's measured value, and gave the wrong sign for one with a tiny anisotropy. r²SCAN has no unique form for spins that can tilt. On 60 random magnets with small cells, in the DFT code but with older PAW data and coarser k-meshes, the spin–orbit part in its multicollinear form, which we trust less, differed from the projected form's by a median of 21%, and had the other sign for 6. In the projected form, second variation came within 10% of self-consistent runs for 56 of the 58 of those that had both."}, "notes": ["Spin–orbit coupling is added to the collinear state by second variation. In r²SCAN the spin moments within atomic spheres are V ±2.18 μB. This calculation leaves out the U, so its moments and gap differ from the ground state's. Without spin–orbit coupling, and on a rough k-mesh, the gap is about 0.9 eV.", "The anisotropy is for 0 K, and includes the dipolar energy. We haven't tested the orbital moments against measurements.", "The remaining notes are on the crystal's structure and ground state.", "In our tests on five chlorides and bromides, the gap in r²SCAN with a U was up to 1.5 eV too narrow. We have tested no fluoride, whose gap may be several eV too narrow.", "r²SCAN+U+rVV10 can choose the wrong magnetic order, or give one to a crystal that really has none."], "structure": {"cell": {"a": 12.476, "b": 3.534, "c": 8.093, "beta": 123.74}, "sites": [["In", "4i", 0.1664, 0, 0.7277], ["V", "2a", 0, 0, 0], ["Cl", "4i", 0.4228, 0, 0.7413], ["F", "4i", 0.1801, 0, 0.0421]], "relaxed_in": "r²SCAN+U+rVV10 (U = 1 eV on V)", "starting_structure": "a calculated one from the Alexandria database"}, "values": {"anisotropy_constant_MJ_per_m3": 0.0089, "anisotropy_energy_meV_per_magnetic_atom": 0.0083, "easy_axis": "[1 −0.06 −0.94]", "hard_axis": "[0 1 −0.01]", "direction_is_clear_of_the_known_error": false, "orbital_moments_μB": {"spins along [1 −0.06 −0.94]": {"V": -0.023}, "spins along [0.56 0.03 1]": {"V": -0.025}}}, "ground_state": {"method": "r²SCAN+U+rVV10", "program": "dft", "energy_above_hull_meV_per_atom": 47, "magnetic_order": "antiferromagnetic"}, "notes_on_the_results": {"notes": ["In the calculated order, spins are opposed in all of the V–V pairs at 3.53 Å. The real crystal's pattern can be another.", "The easiest direction comes out as [1 −0.06 −0.94]. Spins along [0.56 0.03 1] cost 0.0083 meV per magnetic atom more, and along [0 1 −0.01], the hardest, 0.0400. The barrier between the first two is K = 0.0089 MJ/m³, to within about 0.0001 from the k-points and their smearing. K is less than semilocal functionals usually miss by in an insulator, so which direction is easier isn't settled. The order has less symmetry than the crystal, and this is for the domain whose spins are reversed by the shortest step along [110] and kept by that along [1 −1 0].", "In meV per magnetic atom, the energy along [0.56 0.03 1] less that along [1 −0.06 −0.94] is made of +0.0047 from spin–orbit coupling in second variation and +0.0036 from the dipolar fields between the atoms (without a sample's shape). Half the change in each element's spin–orbit energy is In +0.0028, V +0.0012, Cl +0.0015, F −0.0007. That splits what two elements cause together equally between them, and would add up to the first part if second order were exact.", "Orbital moments are means over a site's atoms, projected on orthogonalised (Löwdin) atomic orbitals, in second variation, and positive where parallel to the atom's spin.", "The dipolar part is summed over the spin density of the run without spin–orbit coupling. It leaves out each atom's field on itself, taking an atom to be all the points that lie nearest to it. With touching spheres as the atoms, it would be +0.0003 meV per magnetic atom, in place of +0.0036.", "In its projected form, r²SCAN sees the spin density only along the direction that is being tested, so a tilt of the spins away from that direction has no exchange field.", "The finest k-mesh has 480 points, with a smearing of 0.05 eV. The directions are compared by their free energies at that smearing. The PAW data and the cutoff, of 627 eV, are the defaults of the DFT code."]}, "run_times": {"this_property": ["r²SCAN single point, 2 runs (14 atoms, spin-polarised): 26 s (36 k-points) and 32 s (60 k-points) on 4 vCPUs (Intel Xeon).", "NumPy and SciPy, dipolar sum over the spin density: 12 s on 4 vCPUs (Intel Xeon).", "r²SCAN single point with force-theorem magnetic anisotropy, continued from the converged state (14 atoms, 60 k-points, 480-point k-mesh for the non-self-consistent bands, spin-polarised): 7.3 min on 4 vCPUs (Intel Xeon).", "Together these used 34 vCPU-minutes."]}}